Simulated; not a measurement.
{"formula": "Na3Sc2SbS6", "space_group": "C2/m", "property": "effective masses", "method": {"name": "r²SCAN without spin–orbit coupling or phonons, as the bare bands' conductivity masses, averaged over each edge's carriers at 300 K", "program": "The DFT code and BoltzTraP2 26.3.1", "known_error": "In our tests against HSE06 with spin–orbit coupling, r²SCAN's mean masses were 8% off for the electrons of 12 semiconductors and 13% off for the holes of nine, which were mostly too light."}, "notes": ["A carrier's mass is the harmonic mean over directions.", "The distance to the next band is the least at one k-point, among the states within 0.1 eV of the edge.", "Coordinates of k are in the reciprocal axes of the conventional cell.", "The remaining notes are on the crystal's structure and ground state.", "The gap in r²SCAN is typically 20 to 30% too narrow, by our tests."], "values": {"electron_mass_mₑ": 1.4, "electron_masses_by_direction_mₑ": {"at 12° from [101]": 1.1, "along b": 1.6, "at 14° from [10−1]": 1.6}, "electron_density_of_states_mass_mₑ": 2.1, "effective_density_of_conduction_states_at_300_K_per_cm3": 7.9e+19, "conduction_bottom_at": "zone-boundary point k = (0, 1, 0)", "distance_to_the_next_conduction_band_eV": 0.04, "hole_mass_mₑ": 1.4, "hole_masses_by_direction_mₑ": {"at 2° from a": 0.83, "along b": 1.2, "at 2° from the normal to the ab plane": 6.5}, "hole_density_of_states_mass_mₑ": 4.6, "effective_density_of_valence_states_at_300_K_per_cm3": 2.5e+20, "valence_top_at": "near k = (0.22, 0.12, 0.24)", "distance_to_the_next_valence_band_eV": 0.86}, "structure": {"cell": {"a": 6.656, "b": 11.535, "c": 6.934, "beta": 108.74}, "sites": [["Na", "2a", 0, 0, 0], ["Na", "4g", 0, 0.3371, 0], ["Sc", "4h", 0, 0.1672, 0.5], ["Sb", "2d", 0, 0.5, 0.5], ["S", "4i", 0.2272, 0, 0.7201], ["S", "8j", 0.2467, 0.3269, 0.7202]], "relaxed_in": "r²SCAN", "starting_structure": "a calculated one from the Alexandria database"}, "ground_state": {"method": "r²SCAN", "program": "dft", "energy_above_hull_meV_per_atom": 21, "magnetic_order": "none"}, "run_times": {"this_property": ["r²SCAN single point with band energies, 5 runs (12 atoms, 36 k-points): from 11 s (bands at 75 k-points) to 21 s (bands at 269 k-points) on 16 vCPUs (Intel Xeon), summing to 83 s.", "r²SCAN single point with band energies (12 atoms, 36 k-points, bands at 1 k-point): 14 s on 4 vCPUs (Intel Xeon).", "BoltzTraP2, band interpolation and Boltzmann transport (12 atoms, 4 bands, 586 irreducible k-points): 8 s on 4 vCPUs (AMD EPYC).", "Together these used 24 vCPU-minutes."]}}